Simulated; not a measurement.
{"material": "amorphous B₃₉Si₃₆P₂₅ oxide", "family": "silicate glasses and oxynitrides", "design": {"base": "Si", "second": "P", "second_percent": 25, "third": "B", "third_percent": 39, "fourth": null, "fourth_percent": 0, "nitrogen": 0}, "nominal_atomic_percent": {"B": 13.31, "O": 65.87, "P": 8.53, "Si": 12.29}, "method": "The learned potential PET-MAD-S 1.6 cooled 6 melts of about 101 atoms (starting temperature 4300 to 4500 K) at 120 K/ps, with its pressure corrected to DFT's, to 45% of their starting temperature, and then to 300 K in a few ps. r²SCAN+rVV10 then relaxed each glass's atoms and volume at 0 K. Springs kept the hot anions from pairing. So fast a quench leaves more disorder than a real glass has, and the composition may really crystallise or unmix. VASP then calculated the cells in r²SCAN+rVV10 at one k-point, without spin. A cell counts as relaxed if no force is over 0.15 eV/Å. A learned potential proposes how the ions follow a strain or a field, and directions in which it slides are pinned. That can leave one cell's modulus a fifth too high. The moduli are Voigt's averages, an upper bound. Neighbours are counted within 1.32 times the cation's usual distance to its three nearest anions, and their means are over the cations. The mean bond length averages each kind of bond's median. The formation energy is from the elements' crystals and molecules, whose runs had their own cutoff and k-meshes, with no correction. The electrons' responses are plain r²SCAN's. The spectrum is of independent electrons on a finer mesh, with the empty bands raised by HSE06's shift. Tauc's line is fitted where α is 30,000 to 200,000 per cm, and no gap is given where it ends well below the cells' lowest transitions. The index is at 633 nm, from ε∞ in a finite field, with that spectrum's dispersion.", "check_against_measurements": {"summary": "Against measurements on dense films and bulk glasses of oxides and oxynitrides, this method's mean error, and its root-mean-square error in a change, were: density 1% low and 5% (45 cases); Young's modulus 18% low and 21% (29 cases); index 1% high and 3% (34 cases); dielectric constant κ 3% low and 37% (76 cases); Tauc gap 13% low and 23% (31 cases, and 1 with no value). Over amorphous materials of all sorts, they were 1% high and 2% for 50 bond lengths, and 1% high and 13% for 53 coordination numbers. No formation energy or thermal conductivity was compared.", "properties": {"density": {"bar": "met", "least_change_taken_as_resolved": "12%"}, "Young's modulus": {"bar": "missed, with an error in a change of 21% (23% among films), against a bar of 11% and 64% for predicting no change", "least_change_taken_as_resolved": "26%"}, "refractive index": {"bar": "missed, with an error in a change of 4.1% among films, against a bar of 3.5% and 19% for predicting no change", "least_change_taken_as_resolved": "7%"}, "dielectric constant κ": {"bar": "missed, with an error in a change of 37% (45% among films), against a bar of 15% and 90% for predicting no change", "least_change_taken_as_resolved": "57%"}, "Tauc gap": {"bar": "missed, with an error in a change of 23%, against a bar of 9% and 39% for predicting no change", "least_change_taken_as_resolved": "26%"}, "mean bond length": {"bar": "missed, with an error in a change of 2.7% among films, against a bar of 2% and 22% for predicting no change", "least_change_taken_as_resolved": "4%"}, "mean coordination number": {"bar": "missed, with an error in a change of 13% (15% among films), against a bar of 10% and 69% for predicting no change", "least_change_taken_as_resolved": "17%"}}}, "density_g_per_cm3": {"mean": 2.255, "standard_error": 0.023, "cells": 6}, "youngs_modulus_gpa": {"mean": 48.836, "standard_error": 1.805, "cells": 6}, "refractive_index": {"mean": 1.496, "standard_error": 0.005, "cells": 4}, "static_dielectric_constant": {"mean": 4.184, "standard_error": 0.054, "cells": 4}, "tauc_gap_ev": {"mean": 7.754, "standard_error": 0.067, "cells": 4}, "mean_coordination": {"mean": 3.709, "standard_error": 0.012, "cells": 6}, "mean_bond_length_angstrom": {"mean": 1.517, "standard_error": 0.002, "cells": 6}, "formation_energy_ev_per_atom": {"mean": -2.594, "standard_error": 0.008, "cells": 6}, "reuss_lower_bound_on_youngs_modulus_gpa": 40.068, "neighbours": {"B": {"O": {"number": 3.212, "median_distance_angstrom": 1.379}}, "O": {"B": {"number": 0.646, "median_distance_angstrom": 1.379}, "P": {"number": 0.523, "median_distance_angstrom": 1.544}, "Si": {"number": 0.751, "median_distance_angstrom": 1.618}}, "P": {"O": {"number": 4.0, "median_distance_angstrom": 1.544}}, "Si": {"O": {"number": 4.041, "median_distance_angstrom": 1.618}}}, "spectrum": {"note": "Near and below the gap it includes the defect states that so fast a quench leaves.", "photon_energy_ev": [6.8, 7.3, 7.8, 8.3, 8.8, 9.3, 9.8, 10.3, 10.8], "epsilon_2": [0.003, 0.019, 0.045, 0.094, 0.269, 0.574, 0.98, 1.439, 1.773]}, "notes_on_the_results": {"remarks": ["HSE06's highest filled and lowest empty levels at Γ, which may be a defect's, lie 6.65, 6.74, 6.60, 6.76 eV apart in the cells. It puts the six levels on each side of the gap 1.13 eV further apart, on average, than r²SCAN does.", "Tauc's line is fitted to the cells' mean r²SCAN spectrum of independent electrons, raised by that much, where α is 30,000 to 200,000 cm⁻¹. α first reaches 10,000 cm⁻¹ at 7.80 eV and 100,000 cm⁻¹ at 9.10 eV.", "The cells' own indices are 1.489, 1.502, 1.506, 1.487, and those cells' mean density is 2.263 g/cm³."]}, "run_times": ["melt and quench on the learned potential PET-MAD-S 1.6 (with VASP's single points, to correct its pressure), 6 runs (99 to 103 atoms): 5,975 to 11,218 s each on 4 vCPUs (AMD EPYC, Intel Xeon).", "r²SCAN+rVV10 relaxation in VASP, 6 runs (99 to 103 atoms): 258 to 1,530 s each on 16 vCPUs (AMD EPYC, Intel Xeon).", "r²SCAN response to a field in VASP, 4 runs (99 to 102 atoms): 1,150 to 2,744 s each on 16 vCPUs (AMD EPYC).", "r²SCAN response to a field in VASP (again, by damped steps, as the Born charges had missed their sum rule), 4 runs (99 to 102 atoms): 1,808 to 2,232 s each on 16 vCPUs (AMD EPYC).", "r²SCAN+rVV10 force constants in VASP, 4 runs (99 to 102 atoms): 539 to 1,507 s each on 16 vCPUs (AMD EPYC).", "r²SCAN+rVV10 elastic constants in VASP, 6 runs (99 to 103 atoms): 846 to 1,314 s each on 16 vCPUs (AMD EPYC, Intel Xeon).", "HSE06 levels in VASP, 4 runs (99 to 102 atoms): 76 to 169 s each on 16 vCPUs (AMD EPYC, Intel Xeon).", "r²SCAN optical spectrum in VASP, 4 runs (99 to 102 atoms): 555 to 1,078 s each on 16 vCPUs (AMD EPYC)."]}